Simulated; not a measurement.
{"conductor": "NiAl (CsCl type)", "space_group": "Pm-3m (221)", "shape": "a free-standing (110) film", "atoms_in_the_bare_cut's_repeat": "Al6Ni6", "cover_on_the_upper_face": "F", "nominal_thickness_nm_at_r²SCAN's_lattice": 1.21, "series": ["The (110) films of NiAl (CsCl type), with F on the upper face", "Covers on the 1.21 nm (110) film of NiAl (CsCl type)"], "about": "The ballistic conductance counts the channels that are open along the current, with the atoms at rest. It's the most that this perfect periodic structure could pass, with ideal contacts, and isn't a resistivity: a real line conducts far less once it's longer than a mean free path, and roughness can scatter its surface's states most.", "method": "Plane-wave PAW DFT in VASP, in r²SCAN, PBEsol and RPBE, at 450 eV, with the datasets F, Al and Ni, about 13 Å of vacuum and no dipole correction. The structure is r²SCAN's, and in PBEsol and RPBE it's scaled evenly to that method's own bulk volume, without being relaxed again. The self-consistent run, which gives the work function, has a Gaussian smearing of 0.06 eV, and k-points that span 60 Å or more. In its fixed potential we took the bands and their slopes at 1664 k-points in r²SCAN, on a mesh that is 3 times as fine near the Fermi level. Our own script then continued each level linearly across its cell of that mesh, found the chemical potential at 300 K, and averaged the number of open channels over the electrons' energies. The bulk's values are calculated likewise, along the same direction. The nominal thickness is that of a layer that holds the conductor's atoms at the bulk's mean volume for an atom. The adsorption energy is over the bare film and half of a molecule of F2, at 0 K and with no zero-point energy, so a negative one binds. 1 fΩ m² is 10⁻¹⁵ Ω m², and one quantum is 77.5 µS.", "structure_found_by": "It's a flat cut through the crystal. It keeps r²SCAN's bulk lattice along its plane, in the shortest repeat. PBEsol relaxed all its atoms, both as cut and from a shaken start with no symmetry. The shaken one ended no lower, to within 5 meV, so r²SCAN then relaxed the other. Longer repeats and other packings weren't searched, so it needn't be the lowest form, and a real film might reconstruct or break up. One F atom in each repeat was then set on the upper face at 6 places in turn, and the whole film was shaken and relaxed in PBEsol. Those ended up to 0.00 eV apart, and r²SCAN relaxed the lowest, in any symmetry that it nearly had and that cost it no energy. Other coverages, other orders and starts beneath the face weren't tried. The cover has one atom in each repeat of the bare film, or 8.6 per nm². It's perfectly ordered, so it changes the bands but scatters nothing. Its atoms lie 2.9 Å apart, in rows that are 4.0 Å apart and run at 0° to [001] and 90° to [1-10]. r²SCAN's relaxation has 0.1 eV of smearing, and k-points that span 40 Å or more. With those it also tried a start with parallel moments and one with mixed signs. No moment of 0.1 μB stayed that lowers the cell by 3 meV, so the final runs start with no spin.", "tests": "Our sums gave free electrons' exact conductance within 1% in one, two and three dimensions, but they can miscount at a node or a small gap, usually upwards, unless the mesh there is very fine. Several metals' bulk conductances are within about 1% of those that a second code, our DFT code, gave by another method, and CoSi's and CuAl2's within 3%. A finer mesh moved most tested bulks' by at most about 1%. In seven films, of Cu, Ru, Mo, NiAl, MoP, CoSi and NbAs, a cutoff of 600 eV, 5 Å more vacuum, denser k-points or a finer mesh for the bands moved r²SCAN's conductance by at most 1.1%, its excess energy by 0.4% and its work function by 0.03 eV (0.7%). ", "lab_check": "The conductance hasn't been checked against measurements. The work functions missed our check, on 24 clean faces of ten elements, in films of 1.5 nm or more, against Derry, Kern and Worth's recommended values (as arXiv:1902.07811 quotes them). On average r²SCAN's were 0.28 eV (5.9%) off, PBEsol's 0.20 eV (4.2%) and RPBE's 0.41 eV (8.7%), mostly too low, where our mark was 5%. Their changes between faces were 38 to 43% off, against a mark of 35%, though about 89% had the right sign.", "results": {"r²SCAN": {"ballistic_conductance_along": {"[001]": {"in_quanta_of_2e2_over_h_per_nm_of_width": 13.8, "per_area_of_the_cross_section_per_fOhm_m2": 0.879, "the_bulk's_per_fOhm_m2": 0.988, "over_the_bulk's": 0.89, "over_the_bare_film's": 0.865, "quanta_with_the_chemical_potential_shifted_by_eV": {"-0.2": 11.9, "-0.1": 12.5, "+0.1": 14.0, "+0.2": 14.0}, "conductivity_over_the_bulk's_if_all_states_had_one_lifetime": 0.575}, "[1-10]": {"in_quanta_of_2e2_over_h_per_nm_of_width": 14.1, "per_area_of_the_cross_section_per_fOhm_m2": 0.897, "the_bulk's_per_fOhm_m2": 1.03, "over_the_bulk's": 0.872, "over_the_bare_film's": 1.02, "quanta_with_the_chemical_potential_shifted_by_eV": {"-0.2": 12.7, "-0.1": 13.9, "+0.1": 12.6, "+0.2": 11.4}, "conductivity_over_the_bulk's_if_all_states_had_one_lifetime": 0.656}}, "density_of_states_at_the_chemical_potential_per_eV_and_atom_of_the_conductor": 0.512, "the_bulk's_density_of_states": 0.391, "mean_of_the_two_faces'_work_functions_eV": 5.0, "adsorption_energy_eV_per_atom": -3.84}, "PBEsol": {"lengths_scaled_by": 1.0003, "ballistic_conductance_along": {"[001]": {"in_quanta_of_2e2_over_h_per_nm_of_width": 14.2, "per_area_of_the_cross_section_per_fOhm_m2": 0.904, "the_bulk's_per_fOhm_m2": 0.995, "over_the_bulk's": 0.908, "over_the_bare_film's": 0.893, "quanta_with_the_chemical_potential_shifted_by_eV": {"-0.2": 12.2, "-0.1": 12.9, "+0.1": 14.4, "+0.2": 14.0}, "conductivity_over_the_bulk's_if_all_states_had_one_lifetime": 0.591}, "[1-10]": {"in_quanta_of_2e2_over_h_per_nm_of_width": 14.2, "per_area_of_the_cross_section_per_fOhm_m2": 0.908, "the_bulk's_per_fOhm_m2": 1.03, "over_the_bulk's": 0.88, "over_the_bare_film's": 1.02, "quanta_with_the_chemical_potential_shifted_by_eV": {"-0.2": 12.8, "-0.1": 14.3, "+0.1": 12.7, "+0.2": 11.5}, "conductivity_over_the_bulk's_if_all_states_had_one_lifetime": 0.667}}, "density_of_states_at_the_chemical_potential_per_eV_and_atom_of_the_conductor": 0.527, "the_bulk's_density_of_states": 0.401, "mean_of_the_two_faces'_work_functions_eV": 5.03, "adsorption_energy_eV_per_atom": -3.68}, "RPBE": {"lengths_scaled_by": 1.0186, "ballistic_conductance_along": {"[001]": {"in_quanta_of_2e2_over_h_per_nm_of_width": 13.9, "per_area_of_the_cross_section_per_fOhm_m2": 0.869, "the_bulk's_per_fOhm_m2": 0.966, "over_the_bulk's": 0.9, "over_the_bare_film's": 0.887, "quanta_with_the_chemical_potential_shifted_by_eV": {"-0.2": 11.9, "-0.1": 12.6, "+0.1": 14.1, "+0.2": 13.6}, "conductivity_over_the_bulk's_if_all_states_had_one_lifetime": 0.587}, "[1-10]": {"in_quanta_of_2e2_over_h_per_nm_of_width": 14.2, "per_area_of_the_cross_section_per_fOhm_m2": 0.889, "the_bulk's_per_fOhm_m2": 0.997, "over_the_bulk's": 0.892, "over_the_bare_film's": 1.02, "quanta_with_the_chemical_potential_shifted_by_eV": {"-0.2": 12.7, "-0.1": 14.1, "+0.1": 12.5, "+0.2": 11.4}, "conductivity_over_the_bulk's_if_all_states_had_one_lifetime": 0.683}}, "density_of_states_at_the_chemical_potential_per_eV_and_atom_of_the_conductor": 0.553, "the_bulk's_density_of_states": 0.425, "mean_of_the_two_faces'_work_functions_eV": 4.89, "adsorption_energy_eV_per_atom": -3.44}}, "agreement_on_the_conductance_per_area": {"[001]": {"range_across_methods_as_percent_of_their_mean": 4, "it_is": "below the bulk's in every method"}, "[1-10]": {"range_across_methods_as_percent_of_their_mean": 2, "it_is": "below the bulk's in every method"}}, "inside_the_film": {"about": "In r²SCAN. The shares of the conductance along [001] weigh each state by its projections on the atoms' spheres, which favour d orbitals.", "layers": 6, "spacings_of_the_top_layers_in_the_bulk_and_here_A": [[2.023, 2.062], [2.023, 2.03], [2.023, 2.033]], "the_cover": {"atoms_per_nm2": 8.6, "height_over_the_conductor's_highest_atom_A": 1.25, "bonds_within_1.25_times_its_shortest_A": {"Al": [1.9, 1.9]}, "percent_of_the_conductance": 1.6}, "percent_of_the_conductance_by_layer_from_the_top": [["AlNi", 16.1], ["AlNi", 15.5], ["AlNi", 14.8], ["AlNi", 16.4], ["AlNi", 16.1], ["AlNi", 19.4]]}, "structure_in_r²SCAN": {"repeat_A": [[2.8616, 0.0, 0.0], [0.0, 4.0469, 0.0]], "currents'_directions": {"[001]": [1.0, 0.0, 0.0], "[1-10]": [0.0, 1.0, 0.0]}, "atoms_A": [["Al", 1.435, 0.006, 7.352], ["Ni", 0.005, 2.029, 7.531], ["Al", 1.435, 2.029, 9.45], ["Ni", 0.005, 0.006, 9.463], ["Al", 1.435, 0.006, 11.47], ["Ni", 0.005, 2.029, 11.476], ["Al", 1.435, 2.029, 13.523], ["Ni", 0.005, 0.006, 13.488], ["Al", 1.435, 0.006, 15.456], ["Ni", 0.005, 2.029, 15.615], ["Al", 1.435, 2.029, 17.898], ["Ni", 0.005, 0.006, 17.297], ["F", 0.005, 2.029, 19.149]]}, "run_times": ["r²SCAN relaxation of a bulk crystal, in VASP, 2 runs (2 atoms): 11 to 27 s each on 16 vCPUs (AMD EPYC).", "r²SCAN bands of a bulk crystal, in VASP (2 atoms): 209 s on 16 vCPUs (AMD EPYC).", "PBEsol relaxation of a bulk crystal, in VASP, 2 runs (2 atoms): 7 to 8 s each on 16 vCPUs (AMD EPYC).", "PBEsol bands of a bulk crystal, in VASP (2 atoms): 84 s on 16 vCPUs (AMD EPYC).", "RPBE relaxation of a bulk crystal, in VASP, 2 runs (2 atoms): 8 to 10 s each on 16 vCPUs (AMD EPYC).", "RPBE bands of a bulk crystal, in VASP (2 atoms): 85 s on 16 vCPUs (AMD EPYC).", "PBEsol relaxation of a film, in VASP, 9 runs (12 to 13 atoms): 48 to 1,461 s each on 16 vCPUs (AMD EPYC, Intel Xeon).", "r²SCAN relaxation of a film, in VASP, 2 runs (12 to 13 atoms): 312 to 362 s each on 16 vCPUs (AMD EPYC, Intel Xeon).", "r²SCAN single point of a film, in VASP, 5 runs (12 to 13 atoms): 300 to 635 s each on 16 vCPUs (AMD EPYC, Intel Xeon).", "r²SCAN bands of a film, in VASP, 2 runs (12 to 13 atoms): 5,214 to 5,551 s each on 16 vCPUs (AMD EPYC).", "r²SCAN single point of a bulk crystal, in VASP (2 atoms): 75 s on 16 vCPUs (AMD EPYC).", "PBEsol bands of a film, in VASP, 2 runs (12 to 13 atoms): 2,774 to 2,808 s each on 16 vCPUs (AMD EPYC).", "PBEsol single point of a bulk crystal, in VASP (2 atoms): 38 s on 16 vCPUs (AMD EPYC).", "RPBE bands of a film, in VASP, 2 runs (12 to 13 atoms): 2,500 to 2,555 s each on 16 vCPUs (AMD EPYC, Intel Xeon).", "RPBE single point of a bulk crystal, in VASP (2 atoms): 42 s on 16 vCPUs (AMD EPYC).", "PBEsol relaxation of a film, in VASP, which ended unfinished, 5 runs (13 atoms): 1,194 to 1,545 s each on 16 vCPUs (AMD EPYC, Intel Xeon).", "r²SCAN relaxation of a molecule, in VASP, 2 runs (2 atoms): 22 to 31 s each on 16 vCPUs (AMD EPYC).", "r²SCAN single point of a molecule, in VASP (2 atoms): 42 s on 16 vCPUs (AMD EPYC).", "PBEsol single point of a film, in VASP (12 atoms): 135 s on 16 vCPUs (Intel Xeon).", "PBEsol relaxation of a molecule, in VASP, 2 runs (2 atoms): 6 to 47 s each on 16 vCPUs (AMD EPYC).", "PBEsol single point of a molecule, in VASP (2 atoms): 12 s on 16 vCPUs (AMD EPYC).", "RPBE single point of a film, in VASP (12 atoms): 164 s on 16 vCPUs (AMD EPYC).", "RPBE relaxation of a molecule, in VASP, 2 runs (2 atoms): 8 to 17 s each on 16 vCPUs (AMD EPYC).", "RPBE single point of a molecule, in VASP (2 atoms): 12 s on 16 vCPUs (AMD EPYC)."]}